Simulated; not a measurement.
{"formula": "C15H11NO4S", "space_group": "P-1", "property": "band gap", "method": {"name": "HSE06, without phonons or spin–orbit coupling, but for the values that name the coupling", "program": "dft", "known_error": ""}, "notes": ["Coordinates of k are in the reciprocal axes of the conventional cell."], "structure": {"cell": {"a": 8.526, "b": 8.825, "c": 9.688, "alpha": 97, "beta": 115.42, "gamma": 104.34}, "sites": [["C", "2i", 0.0039, 0.2919, 0.2452], ["C", "2i", 0.0715, 0.3721, 0.16], ["C", "2i", 0.1173, 0.6667, 0.6975], ["C", "2i", 0.1374, 0.093, 0.2264], ["C", "2i", 0.154, 0.5215, 0.708], ["C", "2i", 0.1664, 0.9537, 0.2699], ["C", "2i", 0.1738, 0.3116, 0.0963], ["C", "2i", 0.2007, 0.7749, 0.6342], ["C", "2i", 0.2023, 0.1616, 0.1303], ["C", "2i", 0.2601, 0.8803, 0.2131], ["C", "2i", 0.2743, 0.4877, 0.6576], ["C", "2i", 0.2937, 0.0824, 0.0719], ["C", "2i", 0.3188, 0.7378, 0.583], ["C", "2i", 0.3223, 0.9437, 0.1128], ["C", "2i", 0.3572, 0.5943, 0.5948], ["H", "2i", 0.039, 0.4792, 0.1321], ["H", "2i", 0.091, 0.4351, 0.7553], ["H", "2i", 0.1119, 0.9062, 0.3442], ["H", "2i", 0.1724, 0.8875, 0.6261], ["H", "2i", 0.287, 0.7729, 0.2467], ["H", "2i", 0.3414, 0.1319, -0.0054], ["H", "2i", 0.3854, 0.8219, 0.5361], ["H", "2i", 0.3869, 0.344, 0.929], ["H", "2i", 0.3946, 0.8831, 0.0694], ["H", "2i", 0.4509, 0.567, 0.5562], ["H", "2i", 0.4189, 0.5765, 0.0885], ["O", "2i", 0.0392, 0.1578, 0.2808], ["O", "2i", 0.1589, 0.1779, 0.6344], ["O", "2i", 0.2332, 0.3818, 0.0145], ["O", "2i", 0.4355, 0.293, 0.6013], ["N", "2i", 0.4574, 0.3319, 0.8671], ["S", "2i", 0.3269, 0.3065, 0.6793]], "relaxed_in": "r²SCAN+rVV10", "starting_structure": "a measured one from the Crystallography Open Database"}, "values": {"band_gap_eV": 3.56, "gap_type": "indirect", "valence_top_at": "zone-boundary point k = (0.5, 0, 0)", "conduction_bottom_at": "zone-boundary point k = (0, 0.5, −0.5)", "least_direct_gap_eV": 3.63, "least_direct_gap_at": "zone-boundary point k = (−0.5, 0.5, 0.5)", "band_gap_with_spin_orbit_eV": 3.56}, "ground_state": {"method": "r²SCAN+rVV10", "program": "dft", "energy_above_hull_meV_per_atom": 240, "band_gap_eV": 2.89, "magnetic_order": "none"}, "notes_on_the_results": {"notes": ["Spin–orbit coupling doesn't change the gap in r²SCAN on this structure, and so is taken not to change HSE06's.", "The remaining notes are on the crystal's structure and ground state.", "Its volume ends 6% smaller than in the measured structure from which it began. The calculation leaves out thermal and zero-point expansion."]}, "run_times": {"this_property": ["HSE06 single point with band energies (64 atoms, 18 k-points, bands at 8 k-points): 68 s on 32 vCPUs (Intel Xeon).", "r²SCAN single point, 2 runs (64 atoms): 11 s (3×3×3 k-mesh) and 32 s (72 k-points) on 16 vCPUs (Intel Xeon).", "r²SCAN single point with band energies, 2 runs (64 atoms, 3×3×3 k-mesh): 28 s (bands at 38 k-points) and 55 s (bands at 77 k-points) on 16 vCPUs (Intel Xeon).", "r²SCAN+SOC single point with band energies (64 atoms, 3×3×3 k-mesh, with a search for the band edges over many further k-points): 36 s on 16 vCPUs (Intel Xeon).", "Together these used 79 vCPU-minutes.", "Of these, the runs added for a study of the band edges with spin–orbit coupling (methods run: r²SCAN, r²SCAN+SOC) used 43 vCPU-minutes.", "A calculation may also rest on runs that weren't added for it."]}}